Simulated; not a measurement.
{"material": "amorphous Ga₉₁Mg₉ oxide", "nominal_atomic_percent": {"Ga": 37.07, "Mg": 3.67, "O": 59.27}, "how_its_cells_were_made": "The learned potential PET-MAD-S 1.6 cooled 6 melts of about 102 atoms (starting temperature 2700 to 3100 K) at 60 to 69 K/ps, with its pressure corrected to DFT's, to 45% of their starting temperature, and then to 300 K in a few ps. VASP, in r²SCAN+rVV10 without spin, then relaxed each glass's atoms and volume at 0 K. Springs kept the hot anions from pairing. So fast a quench leaves more disorder than a real glass has, and the composition may really crystallise or unmix.", "cells": 6, "density": {"method": "The volume that VASP's r²SCAN+rVV10 gave after the learned potential's quench.", "known_error": "It was 4% from the measured density (root mean square) in 45 oxide glasses and dense films.", "g_per_cm3": 5.04}, "thermal_conductivity": {"method": "Calculated by the harmonic theory of Allen and Feldman, in r²SCAN+rVV10 without spin, by our plane-wave PAW DFT code. That relaxed each cell's atoms again at its volume, to 0.003 eV/Å, and found its force constants by perturbation theory, at 500 eV and Γ. They were interpolated to 4×4×4 wavevectors, with the long-ranged forces of the Born charges. A mode's diffusivity sums its couplings to the others by the heat flux, and we gave that sum's delta function a Gaussian's standard deviation of 1.1 to 1.2 meV, which is four spacings of the lower half of the modes. The modes have Bose–Einstein statistics, and the structure is frozen at every temperature. Anharmonicity, the long free paths of sound waves, any electrons' heat and a film's interfaces are left out.", "known_error": "It usually reads low, and it failed its check on films. For about 55 bulk oxide glasses at room temperature, it gave a median 0.8 of the measured value, and 0.65 to 1.1 for eight in ten. About a quarter of those were measured as diffusivities, which we multiplied by our own heat capacities. For 19 oxide and nitride films the median was 0.8 too, but that range was 0.5 to 1.6, and it predicted the changes between one laboratory's films no better than assuming none. In–Zn and In–Ga–Zn oxides read 0.45 to 0.75, and no oxide of Hf or Zr could be checked. Other temperatures are nearly unchecked, and the cold values can be much lower still, as Si₃N₄'s was at 100 K.", "numerical_tests": "In tests on three to fourteen oxide cells each, other k-points, a higher cutoff or HSE06 moved the value at 300 K by under 2%. Twice the atoms moved Al₂O₃'s by 2%, and SiO₂'s by −1 ± 8%. VASP's force constants, with our own sum, agreed within 3% in two cells.", "at_300_k_w_per_m_k": 0.911, "its_standard_error_over_the_cells": 0.01, "by_cell_at_300_k_w_per_m_k": {"1": 0.931, "2": 0.928, "3": 0.938, "4": 0.898, "5": 0.866, "6": 0.902}, "thermal_diffusivity_at_300_k_mm2_per_s": 0.356, "by_temperature_w_per_m_k": {"100 K": 0.491, "150 K": 0.664, "200 K": 0.778, "250 K": 0.856, "300 K": 0.911, "400 K": 0.978, "500 K": 1.02, "600 K": 1.04}}, "minimum_thermal_conductivity": {"method": "Cahill and Pohl's formula, for comparison, with the speeds of sound from Voigt's averages of VASP's r²SCAN+rVV10 elastic constants. For those a learned potential proposed how the ions follow a strain.", "known_error": "For about 75 oxides and nitrides, the value at 300 K was a median 1.0 times the measured one, and 0.7 to 1.6 for eight in ten. Such cells' Young's moduli average about a fifth under the measured ones, so the speeds are probably a tenth low.", "longitudinal_and_transverse_speeds_km_per_s": [5.68, 2.99], "at_300_k_w_per_m_k": 1.1, "at_high_temperature_w_per_m_k": 1.2}, "thermodynamics": {"method": "Our harmonic sums over the same r²SCAN+rVV10 modes of our DFT code, at constant volume.", "known_error": "They weren't checked against measurements. They leave out anharmonicity, expansion, the glass transition and the configurational entropy.", "heat_capacity_j_per_g_k": {"100 K": 0.205, "150 K": 0.312, "200 K": 0.396, "250 K": 0.46, "300 K": 0.508, "400 K": 0.571, "500 K": 0.608, "600 K": 0.63}, "vibrational_entropy_at_300_k_j_per_k_and_mole_of_atoms": 18.7, "zero_point_energy_mev_per_atom": 71.5}, "vibrations": {"method": "Our sums over the same harmonic r²SCAN+rVV10 modes and Allen–Feldman diffusivities of our DFT code, with the cells pooled. A participation ratio is 1 where all atoms share a mode's energy equally.", "known_error": "They weren't checked against measurements. In four cells of various glasses, VASP's wavenumbers agreed within about 5 cm⁻¹ (root mean square). So small a cell describes the lowest band poorly, and overstates a localised mode's participation ratio.", "columns": ["per cent of the modes", "their mean diffusivity in mm²/s", "per cent of the conductivity at 300 K", "their mean participation ratio at Γ", "per cent of the infrared intensity at Γ, by the Born charges of every cell"], "by_wavenumber_per_cm": {"0 to 50": [0.8, 1.481, 4.8, 0.22, 0.1], "50 to 100": [5.9, 0.604, 13.3, 0.34, 0.8], "100 to 150": [9.6, 0.486, 17.2, 0.37, 1.3], "150 to 200": [10.0, 0.437, 15.7, 0.41, 2.7], "200 to 250": [9.5, 0.409, 13.5, 0.44, 5.0], "250 to 300": [8.4, 0.365, 10.1, 0.43, 6.6], "300 to 350": [7.5, 0.298, 7.0, 0.4, 6.1], "350 to 400": [6.3, 0.216, 4.0, 0.34, 7.3], "400 to 450": [4.3, 0.158, 1.9, 0.23, 6.3], "450 to 500": [4.0, 0.168, 1.7, 0.2, 10.0], "500 to 550": [5.6, 0.189, 2.5, 0.23, 16.4], "550 to 600": [5.7, 0.201, 2.4, 0.23, 11.9], "600 to 650": [5.7, 0.199, 2.1, 0.22, 10.6], "650 to 700": [5.4, 0.194, 1.8, 0.2, 6.5], "700 to 750": [4.8, 0.181, 1.3, 0.19, 4.3], "750 to 800": [4.1, 0.124, 0.7, 0.11, 2.8], "800 to 850": [2.2, 0.064, 0.2, 0.06, 1.2], "850 to 900": [0.3, 0.01, 0.0, 0.02, 0.2]}}, "dielectric_response": {"method": "Perturbation theory in r²SCAN+rVV10 by our DFT code, on a shifted 2×2×2 mesh, with the ions' part from the harmonic modes at Γ. One soft mode can dominate that part in a cell, so these are medians over every cell.", "known_error": "These weren't themselves checked against measurements. In 356 oxide cells both constants were a median 2% above those of a method in VASP, whose static constant erred by about 25% against measured oxides. That one was 1.6 to 1.8 times too high for five of nine films with much La or Zr, and only 0.4 to 0.6 of the four highest measured constants, those of Nb₂O₅, SrTa₂O₆, LaLuO₃ and a bismuth borate.", "electronic_dielectric_constant": 3.49, "static_dielectric_constant": 11.0, "mean_born_charges_e": {"Ga": 2.91, "Mg": 2.13, "O": -1.95}}, "run_times": ["r²SCAN+rVV10 relaxation, perturbation theory with a field and Allen–Feldman sums in our DFT code, 6 runs (98 to 103 atoms): 516 to 706 s each on 16 vCPUs (AMD EPYC)."]}